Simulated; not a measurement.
{"formula": "(VO)2F4·3H2O", "space_group": "C2/c", "property": "phonon spectrum", "method": {"name": "harmonic phonons by finite displacements in r²SCAN+U+rVV10", "program": "The DFT code for the forces and phonopy 4.13 for the interpolation, with our own scripts for the force constants and sums", "known_error": "In our tests of r²SCAN on magnetic insulators, mostly with a U, the highest optical frequency at Γ, without any longitudinal shift, was typically 1% from the measured one and at worst 35% (17 crystals), and the entropy, which lacks the spins' part, up to 22% too low (4)."}, "notes": ["The force constants are from frozen waves at 6 distinct wavevectors, on a superlattice that is at least 9 Å across.", "The LO–TO splitting is from Born charges and ε∞ found by perturbation theory with PBEsol+U, on the crystal as relaxed in PBEsol+U, with a U of 2.4 eV on V, so the longitudinal modes and the highest frequency are less sure than the rest.", "The optical frequencies at Γ are without the shift of the longitudinal modes.", "The sums over the modes are given whether or not the crystal survives to each temperature, and leave out anharmonicity, thermal expansion and the spins' part.", "An instability between the calculated wavevectors could be missed, as could a weak one to a uniform strain.", "The Debye temperature is that of a Debye spectrum with the same mean frequency, and can lie far from the usual one, which rests on the sound waves.", "The dispersion's lines are in the reciprocal axes of the conventional cell, and run from Γ up to the wave that doubles the primitive cell. A point with * is interpolated, which is least sure for the lowest branches, and can make a real mode imaginary. At ζ = 0 the longitudinal modes have their shift for that direction. On a superlattice under 10 Å across, a low mode with * can be off by half or more, as one was in our test of HfVGe. Only the lowest and the highest modes are listed, and … stands for the rest.", "Wavevectors q are in the reciprocal axes of the conventional cell.", "The remaining notes are on the crystal's structure and ground state.", "r²SCAN+U+rVV10 can choose the wrong magnetic order, or give one to a crystal that really has none.", "A U can give moments to a compound with one d electron that really has none, as it does the metal SrVO₃, and VO₂, whose ions really pair."], "caution": "Some of these results are doubtful; see the notes after them.", "values": {"has_imaginary_modes": false, "highest_frequency_cm-1": 3552, "optical_frequencies_at_gamma_cm-1": [60, 77, 92, 117, 127, 128, 132, 140, 147, 148, 154, 155, 158, 160, 179, 180, 185, 186, 197, 198, 205, 212, 216, 219, 222, 224, 248, 267, 268, 268, 274, 282, 287, 287, 298, 300, 302, 316, 317, 331, 339, 343, 352, 355, 371, 380, 385, 412, 422, 457, 457, 460, 486, 508, 509, 512, 513, 518, 519, 576, 576, 581, 584, 626, 634, 638, 660, 757, 770, 827, 838, 856, 863, 962, 974, 984, 989, 1025, 1034, 1038, 1048, 1598, 1598, 1600, 1600, 1654, 1655, 3008, 3024, 3089, 3128, 3490, 3490, 3492, 3495, 3497, 3500, 3511, 3514], "highest_longitudinal_frequency_at_gamma_cm-1": 3552, "frequencies_at_zone_boundary_cm-1": {"q = (0, 0, 1/2)": [44, 44, 50, 50, 87, 87, 112, 112, 138, 138, 144, 144, 148, 148, 158, 158, 163, 163, 181, 181, 193, 193, 195, 195, 211, 211, 219, 219, 255, 255, 264, 264, 277, 277, 282, 282, 295, 295, 306, 306, 319, 319, 338, 338, 347, 347, 362, 362, 382, 382, 417, 417, 461, 461, 486, 486, 510, 510, 515, 515, 520, 520, 578, 578, 590, 590, 637, 637, 653, 653, 775, 775, 833, 833, 861, 861, 968, 968, 987, 987, 1032, 1032, 1044, 1044, 1599, 1599, 1600, 1600, 1655, 1655, 3042, 3042, 3116, 3116, 3490, 3490, 3496, 3496, 3498, 3498, 3513, 3513], "q = (1, 0, 0)": [48, 48, 64, 70, 80, 89, 111, 126, 126, 130, 132, 145, 148, 151, 154, 154, 166, 173, 175, 177, 183, 193, 199, 200, 207, 221, 224, 235, 240, 252, 257, 272, 272, 277, 282, 285, 296, 298, 299, 303, 306, 314, 334, 343, 349, 350, 365, 376, 376, 382, 412, 427, 458, 463, 463, 484, 509, 510, 511, 511, 519, 523, 552, 581, 583, 595, 625, 644, 654, 656, 752, 779, 842, 855, 856, 858, 976, 976, 985, 990, 1024, 1051, 1054, 1060, 1596, 1598, 1600, 1600, 1656, 1656, 3018, 3043, 3089, 3122, 3490, 3492, 3494, 3495, 3510, 3510, 3514, 3523], "q = (1, 0, 1/2)": [52, 52, 59, 59, 82, 82, 117, 117, 130, 130, 133, 133, 152, 152, 156, 156, 161, 161, 180, 180, 199, 199, 201, 201, 213, 213, 217, 217, 257, 257, 260, 260, 269, 269, 285, 285, 293, 293, 301, 301, 316, 316, 340, 340, 352, 352, 366, 366, 378, 378, 420, 420, 454, 454, 487, 487, 508, 508, 511, 511, 521, 521, 566, 566, 586, 586, 642, 642, 647, 647, 764, 764, 845, 845, 861, 861, 976, 976, 987, 987, 1030, 1030, 1063, 1063, 1598, 1598, 1599, 1599, 1656, 1656, 3016, 3016, 3114, 3114, 3493, 3493, 3493, 3493, 3507, 3507, 3518, 3518], "q = (1/2, 1/2, 1/2)": [72, 82, 98, 104, 109, 111, 130, 133, 137, 140, 144, 145, 149, 150, 160, 167, 169, 173, 175, 181, 184, 185, 194, 204, 205, 207, 208, 216, 232, 242, 253, 259, 259, 275, 276, 281, 286, 289, 292, 295, 296, 297, 331, 345, 355, 360, 363, 373, 385, 390, 407, 420, 469, 476, 482, 482, 506, 509, 510, 516, 552, 557, 561, 565, 569, 570, 627, 630, 658, 662, 790, 797, 818, 830, 845, 859, 960, 969, 981, 987, 1026, 1036, 1043, 1044, 1601, 1602, 1625, 1627, 1642, 1642, 3010, 3010, 3102, 3105, 3487, 3487, 3495, 3498, 3501, 3521, 3524, 3545], "q = (1/2, 1/2, 0)": [77, 83, 99, 107, 110, 113, 123, 124, 139, 142, 145, 150, 150, 155, 158, 165, 168, 173, 179, 179, 182, 183, 193, 198, 199, 203, 209, 216, 246, 246, 251, 256, 266, 272, 274, 277, 285, 290, 293, 294, 297, 298, 329, 344, 353, 358, 362, 384, 385, 387, 409, 417, 467, 472, 485, 485, 506, 508, 510, 516, 552, 559, 561, 562, 563, 583, 626, 628, 646, 676, 784, 802, 817, 828, 850, 857, 961, 970, 978, 989, 1025, 1037, 1042, 1043, 1598, 1605, 1622, 1629, 1640, 1646, 3007, 3011, 3103, 3106, 3487, 3487, 3490, 3498, 3510, 3515, 3523, 3547]}, "dispersion_cm-1": {"(ζ, 0, 0)": {"ζ = 0": [0, 0, 0, 60, 77, 92, 117, 127, 130, 132, 140, 147, 148, 155, 155, 158, 160, "…", 3497, 3501, 3511, 3514, 3538], "ζ = 1/2*": [31, 32, 47, 63, 78, 90, 114, 128, 132, 132, 136, 141, 146, 152, 155, "…", 3497, 3504, 3511, 3513, 3532], "ζ = 1": [48, 48, 64, 70, 80, 89, 111, 126, 127, 130, 132, 145, 148, 151, 153, "…", 3495, 3510, 3510, 3514, 3523]}, "(0, ζ, 0)": {"ζ = 0": [0, 0, 0, 60, 77, 92, 118, 127, 128, 132, 140, 147, 148, 154, 155, 158, 160, "…", 3497, 3501, 3511, 3514, 3552], "ζ = 1/2*": [78, 81, 100, 106, 107, 117, 121, 124, 137, 144, 144, 149, 149, 158, 159, "…", 3502, 3503, 3516, 3527, 3545], "ζ = 1": [48, 48, 64, 70, 80, 89, 111, 126, 127, 130, 132, 145, 148, 151, 153, "…", 3495, 3510, 3510, 3514, 3523]}, "(0, 0, ζ)": {"ζ = 0": [0, 0, 0, 60, 77, 92, 117, 127, 130, 132, 140, 147, 148, 155, 156, 158, 160, "…", 3497, 3500, 3501, 3511, 3514], "ζ = 1/4*": [24, 27, 46, 61, 66, 98, 110, 123, 131, 137, 140, 146, 150, 154, 158, "…", 3497, 3498, 3500, 3512, 3514], "ζ = 1/2": [44, 44, 50, 50, 87, 87, 112, 112, 138, 138, 144, 144, 148, 148, 158, 158, 163, 163, 181, 181, 193, 193, 195, 195, 211, 211, 219, 219, 255, 255, "…", 3116, 3116, 3490, 3490, 3496, 3496, 3498, 3498, 3513, 3513]}}, "density_of_states": {"bin_width_cm-1": 200, "percent_of_modes": [23, 26, 16, 6, 8, 4, 0, 1, 5, 0, 0, 0, 0, 0, 0, 4, 0, 8]}, "mean_frequency_cm-1": 831, "mean_frequency_by_element_cm-1": {"V": 347, "O": 433, "H": 1668, "F": 313}, "debye_temperature_of_the_mean_frequency_K": 1594, "widest_gap_cm-1": 1347, "branch_groups": [{"branches": 50, "range_cm-1": [0, 390], "kinetic_energy_percent": {"O": 44, "F": 35, "V": 16}}, {"branches": 2, "range_cm-1": [405, 427], "kinetic_energy_percent": {"H": 73, "F": 15}}, {"branches": 18, "range_cm-1": [453, 680], "kinetic_energy_percent": {"H": 34, "F": 34, "V": 16, "O": 16}}, {"branches": 2, "range_cm-1": [752, 803], "kinetic_energy_percent": {"H": 90}}, {"branches": 4, "range_cm-1": [816, 863], "kinetic_energy_percent": {"H": 90}}, {"branches": 4, "range_cm-1": [960, 990], "kinetic_energy_percent": {"H": 91}}, {"branches": 4, "range_cm-1": [1024, 1077], "kinetic_energy_percent": {"O": 71, "V": 23}}, {"branches": 4, "range_cm-1": [1596, 1629], "kinetic_energy_percent": {"H": 93}}, {"branches": 2, "range_cm-1": [1640, 1659], "kinetic_energy_percent": {"H": 93}}, {"branches": 4, "range_cm-1": [3006, 3149], "kinetic_energy_percent": {"H": 94}}, {"branches": 8, "range_cm-1": [3485, 3552], "kinetic_energy_percent": {"H": 94}}], "zero_point_energy_meV_per_atom": 154.5, "vibrational_free_energy_meV_per_atom": {"50 K": 154, "100 K": 153, "200 K": 146, "298 K": 133, "600 K": 66, "1000 K": -69}, "vibrational_entropy_J_per_K_mol_atoms": {"50 K": 1.0, "100 K": 3.7, "200 K": 9.9, "298 K": 15.1, "600 K": 27.0, "1000 K": 37.3}, "isochoric_heat_capacity_J_per_K_mol_atoms": {"50 K": 2.1, "100 K": 6.2, "200 K": 11.7, "298 K": 14.7, "600 K": 19.0, "1000 K": 21.2}, "isochoric_specific_heat_at_298_K_J_per_g_K": 0.95, "mean_on_site_force_constant_N_per_m": {"V": 568, "O": 466, "H": 252, "F": 137}, "rms_displacement_along_one_axis_at_298_K_Å": {"V": 0.093, "O": 0.128, "H": 0.177, "F": 0.117}, "rms_displacement_along_one_axis_at_0_K_Å": {"V": 0.042, "O": 0.07, "H": 0.14, "F": 0.063}, "rms_displacement_by_axis_at_298_K_Å": {"V": {"a": 0.103, "b": 0.091, "c": 0.087}, "O": {"a": 0.128, "b": 0.123, "c": 0.135}, "H": {"a": 0.182, "b": 0.171, "c": 0.18}, "F": {"a": 0.127, "b": 0.111, "c": 0.114}}}, "structure": {"cell": {"a": 14.178, "b": 4.8, "c": 9.439, "beta": 103.13}, "sites": [["V", "8f", 0.1822, 0.1976, 0.1195], ["O", "4e", 0, 0.795, 0.25], ["O", "8f", 0.0956, 0.3474, 0.1704], ["O", "8f", 0.1031, 0.0642, 0.4743], ["H", "8f", 0.0433, 0.3326, 0.7141], ["H", "8f", 0.0633, -0.0187, 0.383], ["H", "8f", 0.1332, 0.2382, 0.4536], ["F", "8f", 0.1983, 0.4562, 0.9672], ["F", "8f", 0.2085, 0.1252, 0.7446]], "relaxed_in": "r²SCAN+U+rVV10 (U = 1 eV on V)", "starting_structure": "a measured one from the Crystallography Open Database"}, "ground_state": {"method": "r²SCAN+U+rVV10", "program": "dft", "energy_above_hull_meV_per_atom": 0, "magnetic_order": "antiferromagnetic"}, "notes_on_the_results": {"notes": ["The zone's boundary is listed only where a wave doubles the cell. The softest mode there has 36% of its kinetic energy on V, 34% on F and 29% on O.", "The displacements are rough, since they rest on long waves that slide layers, chains or molecules past one another.", "The forces are those of its calculated antiferromagnetic order at 0 K.", "The remaining notes are on the crystal's structure and ground state.", "Its volume ends 6% smaller than in the measured structure from which it began. The calculation leaves out thermal and zero-point expansion."]}, "run_times": {"this_property": ["r²SCAN+U+rVV10 single point, 233 runs (spin-polarised): from 18 s (34 atoms, 64 k-points) to 3.0 min (68 atoms, 32 k-points) on 16 vCPUs, summing to 3.0 h.", "PBEsol+U single point, 2 runs (34 atoms, 30 k-points, spin-polarised): 7 s each on 16 vCPUs (AMD EPYC).", "PBEsol+U search for the lowest filling of the orbitals (34 atoms, 9 k-points, spin-polarised, light settings): 10 s on 4 vCPUs (AMD EPYC).", "PBEsol+U relaxation, 2 runs (34 atoms, spin-polarised): 24 s (30 k-points, 10 steps) and 41 s (120 k-points, 2 steps) on 16 vCPUs.", "PBEsol+U single point with band energies, 2 runs (34 atoms, 120 k-points, spin-polarised): 29 s (bands at 98 k-points) and 44 s (bands at 147 k-points) on 16 vCPUs (AMD EPYC).", "PBEsol+U DFPT permittivity and Born charges with their ground state (34 atoms, 60 k-points, further k-points of its own for the field's response, spin-polarised): 57 s on 16 vCPUs (AMD EPYC).", "phonopy, phonon spectrum and thermal properties from given force constants (34 atoms): 22 s on 4 vCPUs (AMD EPYC).", "phonopy, phonon density of states from given force constants (34 atoms): 10 s on 4 vCPUs (AMD EPYC).", "phonopy, phonon dispersion from given force constants (34 atoms): 3 s on 4 vCPUs (AMD EPYC).", "Together these used 50 vCPU-hours."]}}